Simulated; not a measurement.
{"subject": "Segregation of Th to the coincidence interface of Ir(111) with N-terminated WC-type TaN(0001)", "series": ["Guests at the coincidence interface of Ir(111) with N-terminated WC-type TaN(0001), in which the guest changes", "Th at the interfaces of Ir (fcc), in which the other material or the faces that meet changes"], "method": "Plane-wave PAW r²SCAN, at a cutoff of 570 eV, with no spin–orbit coupling, zero-point energy or entropy. The periodic cell has 184 sites and one guest for every 1.02 nm² of the interface, 10.9 Å from its images. Its size is fixed, and its second interface, whose atoms are held, is 12.8 Å away across the Ir. The learned potential PET-MAD proposed forms at the interface from 44 starts. r²SCAN relaxed 7 of those forms, mostly the likeliest to be lowest. The perfect crystal, in a cell of 108 sites, was searched likewise. The starts had the guest both on sites and in holes, and an atom that it replaces goes to the perfect crystal. A guest beside a vacancy wasn't tried, and a large one may lie lower there. Nor was it tried on the sites of the TaN or inside that, where it may lie lower. Relaxations ran to 0.015 eV/Å, looser than the program's default, on 4 k-points with a Gaussian smearing of 0.25 eV. Each energy is a single point on 25 k-points, at a smearing of 0.15 eV, with a search for lower electronic states, extrapolated to no smearing. In those the program solves a few k-points and interpolates to the rest, which isn't its default, and the search's trials take a coarser mesh. The other cells' meshes are about as dense. The other methods are such single points on r²SCAN's lowest structures, scaled to their own volume of Ir: PBEsol (480 eV, lengths × 0.9959) and RPBE (480 eV, lengths × 1.011). Neighbours are an element's atoms up to 1.25 times as far as its nearest. A segregation energy is a form's energy less that of the guest's lowest form in the perfect crystal, so a negative one means that the interface binds it. Whether the guest would dissolve or precipitate isn't tested.", "known_errors": "In our tests on 6 cases at interfaces, twice the area moved the lowest segregation energy by 0.04 eV on average (8% of the mean size, and at most 0.11 eV), and the change in the work of separation by 0.07 eV on average (8% of the mean size, and at most 0.18 eV). Harder searches on other potentials found a form over 0.05 eV lower, in the bulk or at the interface, in none of 20 random cases, and on the faces in 4 of 20. None of those tests had a compound wire or SiO2. ", "lab_check": "Too few measurements could be compared to pass or fail our segregation energies at interfaces. Against the only one, a loosely measured enthalpy at Al's interface with Al₂O₃, r²SCAN bound the guest too weakly, by 57% of the measured size.", "clean_interface": {"method": "r²SCAN", "surface_cells_of_wire_and_partner": [16, 13], "angle_between_their_shortest_lattice_vectors_deg": 13.9, "wire_strain_percent": 0, "partner_principal_strains_percent": [2.7, 2.7], "wire_thickness_A": 12.8, "partner_thickness_A": 10.0, "wire_atoms_in_a_full_layer": 16, "wire_atoms_added_at_the_interface": -3, "wires_outer_layers": [{"atoms": 13, "spacing_from_the_partners_first_layer_A": 1.84}], "pairs_across_the_interface": {"Ir-N": {"shortest_A": 1.97, "within_2.54_A": {"pairs_per_nm2": 12.7, "mean_A": 1.99}}, "Ir-Ta": {"shortest_A": 3.02, "within_3.73_A": {"pairs_per_nm2": 28.3, "mean_A": 3.42}}}, "work_of_separation_J_m2": 2.95, "parted_face": "The faces keep the interface's own arrangement or number of atoms, so they aren't both perfect.", "work_of_adhesion_against_a_perfect_face_J_m2": 2.29, "work_of_parting_one_layer_within_the_wire_J_m2": 4.73, "found_by": "learned potentials' searches over translations and the number of the wire's atoms, with the lowest forms relaxed in r²SCAN. The orientation and termination were chosen, and the interface was kept sharp."}, "in_the_perfect_crystal": [{"form": "in place of Ir", "r²SCAN": {"site_without_the_guest": {"neighbours": "12 Ir at a mean 2.72 Å", "Voronoi_volume_A3": 14.2}, "guest_to_neighbours_A": {"Ir": [2.81, 2.81, 2.81, 2.81, 2.81, 2.81, 2.81, 2.81, 2.81, 2.81, 2.81, 2.81]}, "guest_Voronoi_volume_A3": 15.7, "largest_move_of_the_host_A": 0.09, "guest_Bader_charge_e": 1.69}}], "at_the_interface": [{"form": "in place of Ir, 0.8 Å from the plane", "such_places_per_nm2": 0.98, "r²SCAN": {"site_without_the_guest": {"neighbours": "1 N at a mean 1.97 Å and 7 Ir at a mean 2.69 Å", "Voronoi_volume_A3": 15.5}, "guest_off_that_site_A": 1.43, "guest_to_neighbours_A": {"N": [2.24, 2.53, 2.74], "Ir": [2.76, 2.89, 2.96, 3.04, 3.09, 3.24], "Ta": [3.07, 3.78]}, "guest_Voronoi_volume_A3": 18.9, "largest_move_of_the_host_A": 0.18, "guest_Bader_charge_e": 2.19, "segregation_energy_eV": -5.22}}, {"form": "in place of Ir, 0.8 Å from the plane", "such_places_per_nm2": 0.98, "r²SCAN": {"site_without_the_guest": {"neighbours": "1 N at a mean 1.98 Å and 8 Ir at a mean 2.69 Å", "Voronoi_volume_A3": 14.1}, "guest_off_that_site_A": 1.34, "guest_to_neighbours_A": {"N": [2.23, 2.5], "Ir": [2.75, 2.91, 2.98, 3.03, 3.13, 3.18]}, "guest_Voronoi_volume_A3": 18.8, "largest_move_of_the_host_A": 2.09, "guest_Bader_charge_e": 2.19, "segregation_energy_eV": -5.0}}, {"form": "in place of Ir, 0.9 Å from the plane (the roomiest site)", "such_places_per_nm2": 0.98, "r²SCAN": {"site_without_the_guest": {"neighbours": "1 N at a mean 2.02 Å and 6 Ir at a mean 2.71 Å", "Voronoi_volume_A3": 15.9}, "guest_to_neighbours_A": {"N": [2.17, 2.6], "Ir": [2.74, 2.83, 2.98, 3.02, 3.02, 3.02, 3.38]}, "guest_Voronoi_volume_A3": 18.7, "largest_move_of_the_host_A": 0.31, "guest_Bader_charge_e": 2.13, "segregation_energy_eV": -4.62}}, {"form": "in place of Ir, 0.7 Å from the plane", "such_places_per_nm2": 0.98, "r²SCAN": {"site_without_the_guest": {"neighbours": "1 N at a mean 1.99 Å and 9 Ir at a mean 2.71 Å", "Voronoi_volume_A3": 13.4}, "guest_off_that_site_A": 1.24, "guest_to_neighbours_A": {"N": [2.25, 2.4, 2.6], "Ir": [2.7, 2.85, 2.86, 3.17, 3.2, 3.31]}, "guest_Voronoi_volume_A3": 17.5, "largest_move_of_the_host_A": 1.98, "guest_Bader_charge_e": 2.17, "segregation_energy_eV": -4.25}}, {"form": "in place of Ir, 0.7 Å from the plane", "such_places_per_nm2": 0.98, "r²SCAN": {"site_without_the_guest": {"neighbours": "1 N at a mean 1.98 Å and 9 Ir at a mean 2.71 Å", "Voronoi_volume_A3": 13.3}, "guest_off_that_site_A": 1.46, "guest_to_neighbours_A": {"N": [2.27, 2.36, 2.7], "Ir": [2.75, 3.03, 3.04, 3.08, 3.1, 3.25, 3.39]}, "guest_Voronoi_volume_A3": 18.2, "largest_move_of_the_host_A": 1.93, "guest_Bader_charge_e": 2.2, "segregation_energy_eV": -4.08}}, {"form": "in place of Ir, 0.9 Å from the plane", "such_places_per_nm2": 0.98, "r²SCAN": {"site_without_the_guest": {"neighbours": "1 N at a mean 2.00 Å and 7 Ir at a mean 2.72 Å", "Voronoi_volume_A3": 15.0}, "guest_to_neighbours_A": {"N": [2.15], "Ir": [2.76, 2.8, 2.86, 2.93, 2.94, 3.03, 3.11, 3.42, 3.45]}, "guest_Voronoi_volume_A3": 17.4, "largest_move_of_the_host_A": 0.31, "guest_Bader_charge_e": 2.06, "segregation_energy_eV": -3.81}}, {"form": "in place of Ir, 0.7 Å from the plane (the tightest site)", "such_places_per_nm2": 0.98, "r²SCAN": {"site_without_the_guest": {"neighbours": "1 N at a mean 1.98 Å and 9 Ir at a mean 2.71 Å", "Voronoi_volume_A3": 13.3}, "guest_off_that_site_A": 1.18, "guest_to_neighbours_A": {"N": [2.21, 2.49, 2.59], "Ir": [2.7, 2.72, 2.79, 3.11, 3.18]}, "guest_Voronoi_volume_A3": 17.2, "largest_move_of_the_host_A": 1.99, "guest_Bader_charge_e": 2.11, "segregation_energy_eV": -2.89}}], "lowest_form": {"segregation_energy_eV": {"r²SCAN": -5.22, "PBEsol": -5.08, "RPBE": -4.61}, "agreement": "The methods agree on the sign. In r²SCAN, PBEsol and RPBE the interface binds the guest. They span 0.61 eV, or 12% of the largest."}, "cohesion": {"method": "The cell is parted between its two materials by 13 Å of vacuum, with a dipole correction, and relaxed. The change in the work of separation is the guest's energy on the faces less that in its lowest form at the interface (Rice and Wang's measure), so a positive one strengthens it and a negative one embrittles it. This is ideal brittle parting, with no plasticity, and it matters only as far as the guest gathers there. r²SCAN relaxed 4 of the potential's forms on the faces. Some places that would also draw an added Ir atom out of the perfect crystal aren't counted for an added guest. The two materials stay joined at the cell's second interface.", "lab_check": "This sort missed its lab check, of the sign of a guest's effect on adhesion. With the guest in the lowest form that counted on either face, r²SCAN (in some cases r²SCAN+rVV10) had the right sign in 12 of 13 cases where it lowers a measured adhesion, and in 6 of 11 where it raises one (3 of 11 before we found values on oxides' faces unsound, and stopped counting them). With the guest kept on the wire's face those were 9 of 13 and 9 of 11. Most of the measurements are loose, and a bare face can be far more reactive than a real one.", "doubts": ["Some of these results are doubtful; see the notes after them."], "with_the_guest_on_the_face_of_the_wire": {"form": "in place of Ir, 0.4 Å beyond the outermost plane of the face of Ir", "r²SCAN": {"site_without_the_guest": {"neighbours": "7 Ir at a mean 2.66 Å"}, "guest_off_that_site_A": 0.71, "guest_to_neighbours_A": {"Ir": [2.86, 2.87, 2.96, 2.96, 3.16, 3.16, 3.17]}, "largest_move_of_the_host_A": 0.18, "guest_Bader_charge_e": 1.93, "change_in_work_function_eV": -0.55, "segregation_energy_eV": -5.57}, "change_in_work_of_separation_eV_per_guest": {"r²SCAN": -0.35, "PBEsol": -0.38, "RPBE": -0.19}, "at_this_coverage": {"r²SCAN": {"J_m2": -0.05, "percent_of_the_clean_work": -1.9}}, "agreement": "The methods agree on the sign. In r²SCAN, PBEsol and RPBE it lowers the work of this parting, which isn't the easiest. They span 0.19 eV, or 50% of the largest."}, "with_the_guest_on_the_face_of_the_other_material": {"form": "added, 1.5 Å beyond the outermost plane of the face of TaN", "r²SCAN": {"guest_to_neighbours_A": {"N": [2.17, 2.17, 2.17]}, "largest_move_of_the_host_A": 0.17, "guest_Bader_charge_e": 2.34, "change_in_work_function_eV": -2.89, "segregation_energy_eV": -5.62}, "change_in_work_of_separation_eV_per_guest": {"r²SCAN": -0.4, "PBEsol": -0.42, "RPBE": -0.2}, "at_this_coverage": {"r²SCAN": {"J_m2": -0.06, "percent_of_the_clean_work": -2.1}}, "agreement": "The methods agree on the sign. In r²SCAN, PBEsol and RPBE it lowers the work of separation of the interface. They span 0.22 eV, or 52% of the largest."}, "notes_on_the_results": {"doubts": ["So its faces are metastable, and the value of a guest that disturbs them is unsure by up to about 0.5 eV."]}}, "structure": {"about": "The lowest form at the interface, relaxed in r²SCAN, in Å, from the guest outwards. The interface is normal to z.", "cell": [[10.875, 0.0, 0.0], [-5.437, 9.418, 0.0], [-0.442, 0.39, 22.833]], "atoms": "Th 0.00 0.00 0.00; N 1.21 -0.05 1.88; N -1.69 -0.84 1.68; N -0.79 2.03 1.67; Ir 1.17 -0.76 -2.37; Ir -0.28 1.69 -2.33; Ir -1.64 -0.70 -2.37; Ir -2.77 -1.24 -0.12; Ta -0.47 0.39 3.01; Ir -0.33 3.08 -0.07; Ir 2.71 -1.76 -0.11; N 0.41 -3.03 1.73; Ir 2.44 1.60 -2.27; Ta 1.63 -1.79 2.91; Ir -0.32 -3.03 -2.25; Ir 0.90 -3.75 -0.07; Ir 2.40 3.12 -0.14; N 2.14 2.78 1.80; Ir 3.85 0.84 -0.14; Ta 2.44 1.09 2.96; Ta -1.26 -2.50 2.91; Ir -2.95 1.70 -2.28; Ir -1.84 -3.82 -0.12; N 3.27 -2.31 1.71; Ir -4.25 1.00 -0.16; Ta 0.39 3.28 2.88; N -3.84 1.29 1.77; Ta -3.35 -0.39 2.88; Ir 3.83 -0.72 -2.26; Ir -0.26 0.09 -4.51; Ir 2.42 -3.09 -2.28; N 4.11 0.68 1.81; Ir -3.00 3.41 -0.10; Ta -2.51 2.53 2.86; N 1.21 -0.10 4.45; Ir 1.05 3.98 -2.24; N -1.72 -0.85 4.39; Ir -3.03 -3.00 -2.24; N -2.43 -3.78 1.78; Ir -1.62 4.01 -2.25; Ir -4.29 -0.64 -2.26; N -0.88 2.08 4.38; Ir 2.47 0.09 -4.53; Ir 1.08 -2.30 -4.53; Ir 1.10 2.43 -4.50; Ir -1.62 -2.27 -4.52; N 0.40 -3.00 4.38; Ir -1.63 2.44 -4.52; N -2.92 4.23 1.70; Ir -2.99 0.10 -4.52; Ta 4.54 -1.09 2.87; Ir 5.34 -1.42 -0.07; N 2.05 2.79 4.41; Ta -0.46 0.38 5.82; N 3.32 -2.28 4.36; N -3.79 1.33 4.38; N 4.15 0.61 4.40; Ta 3.76 -3.98 2.87; Ta 1.64 -1.80 5.78; N -2.54 -3.74 4.39; Ir 3.81 -2.28 -4.49; Ir -4.36 4.04 -2.27; Ir -5.70 1.67 -2.29; Ir 3.81 2.44 -4.49; Ir 5.15 -3.05 -2.27; Ta 2.48 1.10 5.81; Ta -5.44 1.80 2.93; Ir -0.28 -4.62 -4.48; Ta -1.29 -2.53 5.78; N 6.21 -1.56 1.73; Ir -5.77 3.27 -0.14; Ta 0.38 3.27 5.79; Ta -3.38 -0.36 5.77; Ir -4.34 2.45 -4.49; N -2.95 4.23 4.36; Ta -2.54 2.55 5.77; Ir 5.18 0.09 -4.50; Ir 1.11 0.87 -6.73; Ir -0.26 -1.49 -6.72; Ir 2.45 -4.63 -4.49; Ir -1.61 0.88 -6.71; N -5.88 3.47 1.82; Ta -4.60 4.71 2.88; N 5.42 -4.43 1.67; N 1.21 -0.10 7.20; Ir 2.46 -1.50 -6.73; Ir 6.30 -3.92 -0.07; Ta 4.57 -1.08 5.76; N -1.71 -0.84 7.19; Ir -0.26 3.22 -6.72; Ir -3.00 -1.47 -6.71; N -0.88 2.07 7.22; Ir 3.81 0.86 -6.72; N 6.25 -1.58 4.36; N 0.37 -3.00 7.17; Ir 1.10 -3.86 -6.72; Ir 2.45 3.23 -6.70; Ir -1.63 -3.83 -6.71; Ta 3.73 -3.98 5.75; Ta 6.69 -3.26 2.87; N 2.06 2.79 7.22; Ir -2.97 3.21 -6.73; Ir -4.34 0.88 -6.72; N -5.87 3.51 4.40; Ta -5.46 1.82 5.78; N 3.30 -2.28 7.14; N -3.78 1.35 7.17; Ir 6.52 -2.26 -4.49; Ir 5.17 -4.62 -4.48; N 5.41 -4.46 4.36; N 4.16 0.62 7.17; Ir -7.12 4.02 -2.28; N -2.55 -3.75 7.18; Ir 5.17 -1.49 -6.72; Ir 3.82 -3.85 -6.72; Ta -0.47 0.38 8.69; Ta -4.63 4.72 5.77; N -2.97 4.25 7.17; Ta 1.62 -1.76 8.64; Ir 1.09 -0.74 -8.94; Ta -7.55 4.01 2.94; Ir -0.24 1.66 -8.93; Ir -1.64 -0.68 -8.93; Ta 2.50 1.13 8.68; Ta -1.31 -2.55 8.65; Ta -3.37 -0.38 8.64; Ta 0.37 3.26 8.69; Ir -5.71 3.22 -6.68; Ta 6.66 -3.26 5.76; Ir 2.46 1.64 -8.92; Ta -2.56 2.57 8.67; Ir -0.26 -3.05 -8.90; Ir -2.99 1.66 -8.96; N 6.24 -1.57 7.14; Ir 3.79 -0.73 -8.94; Ir 2.48 -3.10 -8.93; Ta 4.57 -1.07 8.60; Ir 1.13 4.03 -8.92; Ir -2.97 -3.00 -8.92; N 1.27 -0.05 9.81; Ir -1.58 3.98 -8.94; N -5.88 3.52 7.18; Ir -4.35 -0.68 -8.94; N -1.75 -0.93 9.82; N 5.40 -4.47 7.16; Ir 6.53 -3.83 -6.72; N -0.95 2.11 9.88; Ir 7.88 -4.61 -4.48; Ta 3.70 -3.95 8.62; N 0.38 -2.91 9.82; Ta -7.56 3.99 5.81; Ta -5.44 1.83 8.65; N 2.10 2.79 9.92; N 3.31 -2.21 9.74; N -3.76 1.25 9.78; Ir -4.32 3.98 -8.89; N 4.27 0.58 9.77; Ir -5.74 1.65 -8.92; Ir 5.19 -3.05 -8.95; N -2.66 -3.81 9.82; Ta -4.66 4.75 8.65; Ir -0.26 0.09 -11.04; N -3.00 4.38 9.81; Ta 6.63 -3.28 8.63; Ir 1.15 2.41 -11.09; Ir 2.37 -0.03 -11.17; Ir 1.12 -2.44 -11.15; Ir -1.58 -2.15 -11.18; Ir -1.50 2.39 -11.23; Ir -3.06 0.21 -11.16; N 6.20 -1.62 9.74; Ir -0.24 -4.63 -10.97; N -5.76 3.47 9.86; N 5.30 -4.43 9.77; Ir 3.83 -2.36 -11.10; Ir 3.71 2.45 -11.12; Ir -7.06 4.02 -8.89; Ta -7.54 3.98 8.69; Ir 5.08 0.09 -11.09; Ir -4.51 2.47 -11.10; Ir 2.54 -4.79 -11.12; Ir 6.56 -2.21 -11.10; Ir 5.30 -4.64 -11.12; Ir 8.01 -4.50 -11.09"}, "run_times": ["relaxations with the learned potential PET-MAD, which propose the guest's sites, 3 runs (108 to 184 atoms): 124 to 387 s each on 16 vCPUs (AMD EPYC, Intel Xeon).", "r²SCAN relaxation, 4 runs (108 to 109 atoms): 135 to 520 s each on 8 vCPUs (AMD EPYC).", "r²SCAN single point, with a search for lower electronic states, in the DFT code, 3 runs (108 to 184 atoms): 302 to 2,408 s each on 16 vCPUs (AMD EPYC).", "PBEsol stresses of the perfect crystal, for its lattice, in the DFT code (1 atoms): 5 s on 16 vCPUs (AMD EPYC).", "PBEsol single point, with a search for lower electronic states, in the DFT code (108 atoms): 203 s on 16 vCPUs (Intel Xeon).", "PBEsol single point, with a search for lower electronic states, in the DFT code, 4 runs (108 to 184 atoms): 21 to 45 s each on one H200.", "RPBE stresses of the perfect crystal, for its lattice, in the DFT code (1 atoms): 5 s on 16 vCPUs (AMD EPYC).", "RPBE single point, with a search for lower electronic states, in the DFT code (108 atoms): 198 s on 16 vCPUs (AMD EPYC).", "RPBE single point, with a search for lower electronic states, in the DFT code, 4 runs (108 to 184 atoms): 22 to 53 s each on one H200.", "r²SCAN relaxation, 12 runs (184 atoms): 411 to 1,389 s each on 16 vCPUs (AMD EPYC, Intel Xeon).", "r²SCAN relaxation, 7 runs (184 to 185 atoms): 23 to 41 s each on one H200.", "r²SCAN single point, with a search for lower electronic states, in the DFT code, 10 runs (184 to 185 atoms): 63 to 541 s each on one H200.", "PBEsol single point, with a search for lower electronic states, in the DFT code, 2 runs (184 to 185 atoms): 63 to 67 s each on one H100.", "RPBE single point, with a search for lower electronic states, in the DFT code, 2 runs (184 to 185 atoms): 83 to 84 s each on one H100."]}